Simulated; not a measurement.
{"formula": "Cr2Si2O7", "space_group": "C2/m", "property": "band gap", "method": {"name": "HSE06, without phonons or spin–orbit coupling", "program": "dft", "known_error": "In our tests on 44 magnetic insulators of 3d metals, HSE06 missed the measured gap, mostly an edge of absorption, by 0.7 eV on average, and was usually too wide."}, "notes": ["HSE06's band edges were sought on its k-mesh, at points where the ground state's bands lie at or near their edges, and where its own levels pointed to a narrower gap. So a place that symmetry doesn't fix is usually taken from those bands, and is only rough.", "Excitations within a partly filled d shell can absorb light far below this gap.", "Coordinates of k are in the reciprocal axes of the conventional cell.", "The remaining notes are on the crystal's structure and ground state.", "r²SCAN+U can choose the wrong magnetic order, or give one to a crystal that really has none."], "caution": "The crystal's structure or ground state is in some doubt; see the notes after the results.", "values": {"band_gap_eV": 4.65, "gap_type": "indirect", "valence_top_at": "near k = (0.3, 0, −0.25)", "conduction_bottom_at": "zone-boundary point k = (0, 1, 0.5)", "least_direct_gap_eV": 4.72, "least_direct_gap_at": "near k = (0.41, 0, −0.26)", "sizes_of_the_largest_moments_within_atomic_spheres_μB": {"Cr": 2.48}}, "structure": {"cell": {"a": 6.175, "b": 8.244, "c": 4.623, "beta": 101.5}, "sites": [["Cr", "4g", 0, 0.3155, 0], ["Si", "4i", 0.232, 0, 0.4048], ["O", "2c", 0, 0, 0.5], ["O", "4i", 0.3988, 0, 0.7305], ["O", "8j", 0.2406, 0.1651, 0.2122]], "relaxed_in": "r²SCAN+U (U = 1 eV on Cr)", "starting_structure": "a calculated one from the Alexandria database"}, "ground_state": {"method": "r²SCAN+U", "program": "dft", "energy_above_hull_meV_per_atom": 86, "band_gap_eV": 3.12, "magnetic_order": "antiferromagnetic"}, "notes_on_the_results": {"notes": ["The remaining notes are on the crystal's structure and ground state.", "In rougher runs, whose k-points may differ, another magnetic order lies only 0.1 meV per Cr below the one that is given, and has a gap in r²SCAN+U that is about 0.3 eV narrower."]}, "run_times": {"this_property": ["HSE06 single point with band energies (11 atoms, 48 k-points, bands at 7 k-points, spin-polarised): 22 s on 16 vCPUs (AMD EPYC)."]}}